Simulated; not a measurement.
{"formula": "In2Ga3Bi2", "space_group": "C2/m", "property": "electric field gradients and quadrupole couplings", "method": {"name": "r²SCAN+rVV10", "program": "dft", "known_error": "In our tests on 74 crystals, 83 quadrupole couplings of various elements lay typically 10% from the measured ones, and within 25% four times in five, though small ones can be far off."}, "notes": ["The gradients are for atoms at rest. Vzz is the tensor's principal value of largest size. A coupling is the size of eQVzz/h, for the isotope's tabulated quadrupole moment Q (Stone, IAEA, INDC(NDS)-0833, 2021, and for Bi arXiv:2503.19488). A site's number counts its element's sites in the structure's order. The gradients are calculated with harder PAW data than usual, which can change the gradients at elements other than Bi by about a tenth.", "Spin–orbit coupling is left out, which can move the gradients at and beside In and Bi. In our tests it moved some heavy elements' by next to nothing, and Bi's in Bi₂Se₃ by over half."], "caution": "Some of these results are doubtful; see the notes after them.", "values": {"sites": {"In": {"Vzz_1e21_V_per_m2": -5.03, "asymmetry": 0.88, "isotope": "115In", "quadrupole_coupling_size_MHz": 93.9, "highest_NQR_line_MHz": 14.6}, "Ga1": {"Vzz_1e21_V_per_m2": -6.28, "asymmetry": 0.01, "isotope": "69Ga", "quadrupole_coupling_size_MHz": 26.0, "highest_NQR_line_MHz": 13.0}, "Ga2": {"Vzz_1e21_V_per_m2": 2.67, "asymmetry": 0.56, "isotope": "69Ga", "quadrupole_coupling_size_MHz": 11.0, "highest_NQR_line_MHz": 5.8}, "Bi": {"Vzz_1e21_V_per_m2": -18.2, "asymmetry": 0.61, "Vzz_axis": "at 57° to its shortest bond (to Ga)", "isotope": "209Bi", "quadrupole_coupling_size_MHz": 186, "highest_NQR_line_MHz": 30.0}}}, "structure": {"cell": {"a": 12.388, "b": 4.149, "c": 6.891, "beta": 100.58}, "sites": [["In", "4i", 0.1448, 0, 0.6717], ["Ga", "2a", 0, 0, 0], ["Ga", "4i", 0.2143, 0, 0.1089], ["Bi", "4i", 0.4146, 0, 0.6865]], "relaxed_in": "r²SCAN+rVV10", "starting_structure": "a calculated one from the Alexandria database"}, "ground_state": {"method": "r²SCAN+rVV10", "program": "dft", "energy_above_hull_meV_per_atom": 116, "magnetic_order": "none"}, "notes_on_the_results": {"notes": ["By Löwdin's projections, Bi's p orbital along the axis of Vzz holds 1.05 electrons, and the two across it 0.96 each on average. These counts move charge from anions to cations, so they compare only between sites with like neighbours, and to about 0.03 electron. In our tests an imbalance of under 0.2 electron followed the gradient poorly.", "At In, Ga1 and Ga2, a coarser mesh of k-points may change the gradient by up to a quarter, or by 0.04 × 10²¹ V/m² where it is small.", "Where the asymmetry is near 1, Vzz's sign and axis say little."]}, "run_times": {"this_property": ["r²SCAN+rVV10 single point with electric field gradients, 2 runs (7 atoms, 800 eV cutoff): 64 s (1,120 k-points) and 1.9 min (2,400 k-points) on 16 vCPUs.", "r²SCAN+rVV10 single point (7 atoms, 560 k-points): 15 s on 16 vCPUs (AMD EPYC).", "Together these used 52 vCPU-minutes."]}}